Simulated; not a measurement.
{"material": "amorphous SiO₂/largely crystalline HfO₂ with an oxide layer of 75% Al and 25% Ce", "family": "dipole layers between amorphous silica and largely crystalline hafnia", "design": {"dopant": "Al", "codopant": "Ce", "share": 25}, "added_cations_1e14_per_cm2": {"Al": 5.44, "Ce": 1.81}, "method": "Learned potentials made this structure. NEP89 quenched the two films, and PET-MAD relaxed them, and then, with every mass set to 25 u, melted the middle of the stack at 5000 K, held it at 3200 K for 4.5 ps, cooled it to 1400 K in 9 ps and then to 100 K, and relaxed it. r²SCAN at 500 eV (PAW, Γ point, dipole correction) then relaxed it for up to 12 steps, towards 0.12 eV/Å. Atoms tagged 0 stayed where the potentials put them, and those tagged 2 moved as one body. The undoped stacks' and crystalline oxides' values were calculated beforehand in the DFT code, with the same PAW files. A threshold shift is the vacuum step of a blank, which is the same stack with a layer of HfO₂, less this stack's.", "check_against_measurements": "This method missed its check: for six elements, differences between mean shifts were 0.32 V off, where 0.25 was allowed and predicting no change gives 0.44. That supports a large change's direction, and not its size. The other quantities are unchecked. Measured with Al alone, in other stacks: +40 mV for each 10¹⁴/cm² (Suarez-Segovia et al., IEEE Electron Device Letters), and +0.12 V for 0.56 nm of its oxide (Zheng et al., IEEE Transactions on Electron Devices, 2022). No measured shift was compared for Ce.", "limits": "There is no silicon channel, gate metal or fixed charge, and the layer was put at the interface by hand. The potentials have no explicit long-range electrostatics. PET-MAD's energies favour large dipoles more than r²SCAN's do, so it probably exaggerates differences between layers. The slab's free faces can set its gap. The melt's height is fixed by an assumed volume for each oxide, which the added thickness mostly repeats.", "note": "This is one small glass. Its step scatters from glass to glass by 0.6 to 1.2 V, depending on the layer, so only the mean of many is a prediction. A state's shares are as the DFT code divides it among the atoms, and another division would give other shares.", "zero_of_the_shifts": "The blank only adds HfO₂ to HfO₂, which should shift nothing, yet its vacuum step lies 0.26 ± 0.05 V from that of the stack with no layer, for an unknown cause. So the zero of these shifts is unsure by about that much, and those from the blank were mostly more negative than the measured ones. This layer's mean shift is negative from the blank and positive from the stack with no layer, so the calculation doesn't show which way it moves a threshold.", "threshold_shift_of_all_cells_V": {"mean": -0.021, "standard_error": 0.073, "cells": 122, "mean_from_the_stack_with_no_layer": 0.248}, "r2SCAN": {"vacuum_step_hafnia_less_silica_eV": -0.845, "slab_gap_eV": 1.193, "highest_filled_state_shares": {"O": 0.95, "Si": 0.0, "Hf": 0.05, "Al": 0.0, "Ce": 0.0}, "lowest_empty_state_shares": {"O": 0.04, "Si": 0.0, "Hf": 0.0, "Al": 0.0, "Ce": 0.96}, "threshold_shift_V": -0.616, "largest_force_left_eV_per_angstrom": 0.103, "dopants": {"Al": {"effective_coordination_number": 4.32, "oxygen_bond_angstrom": 1.794, "share_of_its_oxygens_on_Si": 0.5, "share_of_its_oxygens_on_Hf": 0.42}, "Ce": {"effective_coordination_number": 3.99, "oxygen_bond_angstrom": 2.168, "share_of_its_oxygens_on_Si": 0.5, "share_of_its_oxygens_on_Hf": 0.3}}, "Si_O_Si_bridges": 41, "oxygens_on_one_Si": 14, "O_O_bonds": 0}, "structure_from_the_learned_potentials": {"cell_angstrom": [10.5, 10.5, 29.0], "elements": "O Si O O O O O O O O O O O Si Si Si O O Si Si O O O O Si Si O Si Si O Si O Si O O O O Si O Si Si O O O Si O O O O O Si O O O O O O O Si O Si O Si O O Si Si Si Si O O O Hf O O Hf Hf O O O O O O O O O O O O Hf O O O Hf O Hf O O O O O O Hf O Hf O O Hf Hf Hf O O Hf O O O Hf Hf O O O O Hf O Hf Hf O Hf O Hf O Hf O O Hf Hf O O O Hf O O O Hf O O Al O O O O Al Al Al Al O O Al O O Ce O O O Ce", "tags": "011001110001000011001101111100011001001110000010100101100001111000110011111211222221112122211112112122211122112122221122112121221122211222111212111111111111111111111", "positions_angstrom": [[9.02, 7.674, 6.258], [8.409, 8.529, 12.482], [3.682, 7.924, 10.767], [6.569, 7.898, 8.868], [5.704, 0.952, 7.91], [2.164, 9.098, 12.54], [9.76, 9.344, 12.861], [1.461, 3.774, 11.561], [7.184, 9.766, 6.32], [5.627, 4.313, 5.692], [6.888, 3.154, 7.577], [9.898, 4.892, 12.852], [9.786, 10.264, 6.218], [10.114, 6.482, 6.596], [3.222, 9.884, 6.538], [6.782, 3.162, 5.948], [1.415, 6.787, 10.986], [4.326, 8.145, 13.481], [4.653, 4.762, 6.958], [9.652, 3.538, 6.233], [5.831, 6.095, 10.644], [1.782, 9.404, 9.86], [3.261, 10.345, 8.09], [5.624, 2.641, 9.954], [5.393, 5.483, 12.083], [2.216, 7.817, 9.995], [2.402, 1.6, 10.142], [3.704, 8.818, 12.136], [9.175, 4.836, 8.855], [6.327, 1.685, 5.458], [5.993, 0.391, 6.386], [6.891, 10.151, 10.199], [2.321, 2.25, 11.644], [0.166, 2.249, 6.091], [3.303, 5.57, 6.533], [1.559, 5.869, 13.646], [5.41, 5.811, 7.924], [2.508, 6.942, 6.95], [3.87, 2.535, 11.984], [5.391, 2.625, 11.529], [7.694, 8.868, 9.564], [2.224, 7.022, 8.543], [3.272, 8.268, 6.458], [9.987, 6.098, 8.188], [8.67, 9.215, 6.749], [1.891, 0.118, 5.917], [8.403, 8.17, 10.863], [4.352, 3.371, 7.794], [6.353, 1.438, 12.121], [10.084, 5.055, 5.786], [0.534, 0.724, 6.62], [9.675, 2.407, 12.343], [1.067, 7.062, 6.239], [1.587, 1.417, 12.736], [6.077, 3.934, 12.179], [8.748, 9.251, 8.37], [8.274, 3.358, 5.377], [9.363, 3.619, 7.816], [5.638, 2.512, 8.383], [3.816, 5.291, 12.024], [6.246, 10.352, 11.678], [6.003, 6.125, 13.394], [0.355, 4.905, 14.255], [4.597, 10.316, 5.818], [0.81, 0.624, 8.25], [6.348, 6.304, 9.124], [10.216, 3.78, 11.713], [4.113, 8.614, 15.035], [2.168, 0.381, 9.14], [7.698, 5.417, 9.119], [4.656, 10.088, 11.743], [9.71, 4.259, 10.272], [0.401, 7.722, 18.273], [7.546, 9.762, 15.835], [9.021, 9.149, 18.006], [2.07, 0.829, 23.191], [2.177, 10.468, 19.48], [0.359, 6.185, 19.752], [3.819, 7.228, 23.622], [3.819, 10.035, 23.563], [7.318, 10.037, 23.571], [7.321, 1.978, 23.621], [3.819, 4.786, 23.568], [7.356, 1.041, 19.771], [7.426, 3.67, 19.957], [2.219, 9.132, 17.872], [9.059, 4.832, 21.615], [10.244, 5.761, 15.468], [9.068, 7.554, 21.807], [9.068, 0.832, 23.193], [5.568, 10.08, 21.609], [5.881, 3.713, 17.871], [1.769, 3.792, 17.958], [5.573, 10.305, 19.451], [0.347, 8.949, 19.894], [2.07, 6.08, 23.195], [7.409, 8.945, 19.951], [5.636, 8.721, 18.081], [9.058, 10.081, 21.609], [7.906, 4.671, 14.997], [7.317, 4.788, 23.576], [5.568, 4.832, 21.614], [5.57, 0.831, 23.194], [6.089, 0.852, 17.677], [5.536, 4.756, 19.485], [4.111, 6.129, 19.154], [3.819, 1.976, 23.621], [0.32, 3.417, 22.095], [0.344, 2.489, 18.227], [2.175, 5.048, 19.384], [2.067, 4.828, 21.612], [7.155, 6.179, 19.222], [3.821, 8.666, 22.092], [2.07, 2.301, 21.803], [5.569, 7.553, 21.809], [2.067, 10.077, 21.608], [7.434, 7.795, 18.027], [9.108, 5.13, 19.518], [0.317, 10.036, 23.56], [0.32, 7.228, 23.621], [3.884, 0.888, 19.466], [0.334, 1.044, 19.725], [0.32, 8.665, 22.091], [3.774, 8.883, 19.917], [7.319, 3.422, 22.098], [7.305, 2.441, 18.24], [7.321, 7.23, 23.623], [3.82, 3.417, 22.095], [8.978, 3.954, 17.705], [9.32, 10.396, 16.148], [0.321, 1.977, 23.62], [9.068, 6.082, 23.198], [5.572, 2.304, 21.809], [9.085, 1.275, 17.689], [9.057, 10.413, 19.594], [5.57, 6.081, 23.199], [9.069, 2.305, 21.807], [0.318, 4.786, 23.566], [6.466, 1.897, 15.224], [3.773, 7.746, 18.062], [3.792, 3.795, 20.028], [2.069, 7.551, 21.805], [0.093, 3.644, 19.929], [7.319, 8.67, 22.095], [7.46, 6.752, 16.22], [8.429, 7.306, 13.519], [0.276, 1.716, 13.901], [4.802, 10.022, 15.322], [2.518, 8.976, 15.201], [2.025, 6.604, 17.939], [0.192, 8.782, 16.273], [8.807, 5.41, 16.456], [6.145, 0.326, 15.989], [2.138, 5.548, 11.998], [7.316, 6.335, 14.48], [4.353, 7.476, 16.142], [0.662, 0.293, 14.998], [1.643, 10.039, 16.341], [9.1, 1.457, 14.729], [0.624, 3.356, 14.582], [0.783, 8.319, 13.905], [7.095, 9.484, 12.724], [9.278, 6.519, 17.882], [1.471, 0.919, 17.494], [7.69, 2.795, 13.927]]}, "structure_after_r2SCAN": {"cell_angstrom": [10.5, 10.5, 29.0], "elements": "O Si O O O O O O O O O O O Si Si Si O O Si Si O O O O Si Si O Si Si O Si O Si O O O O Si O Si Si O O O Si O O O O O Si O O O O O O O Si O Si O Si O O Si Si Si Si O O O Hf O O Hf Hf O O O O O O O O O O O O Hf O O O Hf O Hf O O O O O O Hf O Hf O O Hf Hf Hf O O Hf O O O Hf Hf O O O O Hf O Hf Hf O Hf O Hf O Hf O O Hf Hf O O O Hf O O O Hf O O Al O O O O Al Al Al Al O O Al O O Ce O O O Ce", "tags": "011001110001000011001101111100011001001110000010100101100001111000110011111211222221112122211112112122211122112122221122112121221122211222111212111111111111111111111", "positions_angstrom": [[9.02, 7.674, 6.258], [8.498, 8.606, 12.423], [3.749, 7.991, 10.646], [6.569, 7.898, 8.868], [5.704, 0.952, 7.91], [2.281, 9.186, 12.438], [9.851, 9.435, 12.765], [1.582, 3.847, 11.469], [7.184, 9.766, 6.32], [5.627, 4.313, 5.692], [6.888, 3.154, 7.577], [10.091, 4.997, 12.794], [9.786, 10.264, 6.218], [10.114, 6.482, 6.596], [3.222, 9.884, 6.538], [6.782, 3.162, 5.948], [1.482, 6.844, 10.987], [4.482, 8.226, 13.307], [4.653, 4.762, 6.958], [9.652, 3.538, 6.233], [5.861, 6.143, 10.644], [1.765, 9.422, 9.85], [3.261, 10.345, 8.09], [5.684, 2.69, 9.943], [5.477, 5.531, 12.087], [2.247, 7.854, 9.962], [2.477, 1.633, 10.084], [3.805, 8.901, 12.0], [9.175, 4.836, 8.855], [6.327, 1.685, 5.458], [5.993, 0.391, 6.386], [6.966, 10.201, 10.148], [2.427, 2.318, 11.565], [0.166, 2.249, 6.091], [3.303, 5.57, 6.533], [1.742, 5.975, 13.598], [5.41, 5.811, 7.924], [2.508, 6.942, 6.95], [3.963, 2.59, 11.949], [5.487, 2.678, 11.518], [7.702, 8.87, 9.547], [2.224, 7.022, 8.543], [3.272, 8.268, 6.458], [9.987, 6.098, 8.188], [8.67, 9.215, 6.749], [1.891, 0.118, 5.917], [8.436, 8.18, 10.83], [4.352, 3.371, 7.794], [6.463, 1.497, 12.08], [10.084, 5.055, 5.786], [0.534, 0.724, 6.62], [9.804, 2.506, 12.296], [1.067, 7.062, 6.239], [1.682, 1.499, 12.651], [6.176, 3.991, 12.151], [8.748, 9.251, 8.37], [8.274, 3.358, 5.377], [9.363, 3.619, 7.816], [5.638, 2.512, 8.383], [3.91, 5.319, 12.027], [6.334, 10.42, 11.623], [6.114, 6.188, 13.37], [0.549, 5.013, 14.197], [4.597, 10.316, 5.818], [0.81, 0.624, 8.25], [6.348, 6.304, 9.124], [10.358, 3.87, 11.663], [4.302, 8.748, 14.848], [2.168, 0.381, 9.14], [7.698, 5.417, 9.119], [4.738, 10.181, 11.614], [9.765, 4.312, 10.256], [0.647, 7.87, 18.107], [7.758, 9.927, 15.622], [9.254, 9.337, 17.826], [2.329, 1.02, 22.981], [2.401, 10.643, 19.278], [0.612, 6.363, 19.564], [4.078, 7.419, 23.412], [4.078, 10.226, 23.353], [7.577, 10.228, 23.361], [7.58, 2.169, 23.411], [4.079, 4.977, 23.358], [7.575, 1.217, 19.581], [7.675, 3.836, 19.753], [2.452, 9.295, 17.671], [9.319, 5.023, 21.405], [10.433, 5.898, 15.376], [9.328, 7.745, 21.597], [9.328, 1.023, 22.983], [5.827, 10.271, 21.399], [6.156, 3.922, 17.647], [2.011, 3.96, 17.733], [5.793, 10.49, 19.247], [0.602, 9.143, 19.69], [2.329, 6.271, 22.985], [7.661, 9.129, 19.751], [5.878, 8.896, 17.881], [9.318, 10.272, 21.399], [8.095, 4.804, 14.897], [7.577, 4.979, 23.366], [5.828, 5.023, 21.404], [5.83, 1.022, 22.985], [6.321, 1.018, 17.468], [5.791, 4.936, 19.282], [4.378, 6.3, 18.924], [4.078, 2.167, 23.411], [0.58, 3.608, 21.885], [0.579, 2.675, 18.02], [2.435, 5.204, 19.167], [2.326, 5.019, 21.403], [7.408, 6.354, 19.097], [4.081, 8.857, 21.882], [2.33, 2.492, 21.593], [5.829, 7.744, 21.6], [2.326, 10.268, 21.398], [7.665, 7.973, 17.915], [9.358, 5.303, 19.343], [0.576, 10.227, 23.351], [0.58, 7.419, 23.411], [4.108, 1.065, 19.241], [0.587, 1.245, 19.533], [0.579, 8.856, 21.881], [4.022, 9.064, 19.705], [7.579, 3.612, 21.888], [7.534, 2.616, 18.048], [7.58, 7.421, 23.413], [4.08, 3.608, 21.885], [9.213, 4.119, 17.528], [9.513, 10.538, 16.02], [0.58, 2.168, 23.41], [9.327, 6.273, 22.988], [5.831, 2.495, 21.599], [9.308, 1.453, 17.531], [9.298, 10.622, 19.405], [5.83, 6.272, 22.989], [9.329, 2.496, 21.597], [0.578, 4.977, 23.356], [6.623, 2.021, 15.012], [4.015, 7.923, 17.869], [4.047, 3.976, 19.808], [2.329, 7.742, 21.595], [0.36, 3.83, 19.717], [7.578, 8.862, 21.885], [7.63, 6.886, 16.123], [8.561, 7.382, 13.451], [0.42, 1.844, 13.83], [4.996, 10.16, 15.105], [2.71, 9.104, 15.021], [2.271, 6.773, 17.75], [0.402, 8.882, 16.1], [8.985, 5.568, 16.339], [6.338, 0.454, 15.795], [2.255, 5.618, 11.952], [7.44, 6.439, 14.417], [4.589, 7.623, 15.949], [0.805, 0.369, 14.828], [1.844, 10.168, 16.159], [9.293, 1.684, 14.719], [0.84, 3.47, 14.51], [0.902, 8.407, 13.807], [7.168, 9.538, 12.669], [9.495, 6.701, 17.732], [1.658, 1.066, 17.269], [7.87, 2.949, 13.8]]}, "run_times": ["melt and quench of 2 cells with the learned potential PET-MAD, 64 runs (165 atoms): 2,062 to 5,563 s each on 4 vCPUs (AMD EPYC, Intel Xeon).", "r²SCAN relaxation, 128 runs (165 atoms): 349 to 7,947 s each on 16 vCPUs (AMD EPYC, Intel Xeon).", "HSE06 single point, 4 runs (165 atoms): 695 to 924 s each on 16 vCPUs (AMD EPYC)."]}